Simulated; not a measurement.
{"formula": "LaTiTaO6", "space_group": "Pna2_1", "property": "dielectric response", "method": {"name": "r²SCAN perturbation theory, at 0 K", "program": "dft", "known_error": "In our tests against measurements, in r²SCAN, electronic permittivities over 5, in transition metals' compounds, were typically 16% too high (12 crystals), and static ones over 40 were from 6 to 130% too high, the largest worst (8, mostly measured at room temperature)."}, "notes": ["The indices and the reflectance, at normal incidence, hold well below the gap and above the vibrations, and the polarisability is by Clausius and Mossotti's relation. A single permittivity is a mean over directions, and the single index and the reflectance follow from the mean electronic permittivity. The principal indices are listed lowest first, and the birefringence is their spread.", "Tensors have x along a and y in the plane of a and b, and a Born tensor is that of the atom at its site's listed position, with a row for each direction of the field. An element's sites are numbered in the structure's order.", "The listed frequencies are harmonic, at Γ and transverse, with each degenerate set given once. Stability away from Γ wasn't calculated.", "The static permittivity is for a cell that keeps its shape, so it leaves out any part from a piezoelectric strain.", "The values leave out spin–orbit coupling.", "The remaining notes are on the crystal's structure and ground state.", "In a wide-gap oxide of Ti, V, Nb, Ta, Mo or W, the gap in r²SCAN is typically 0 to 15% below the measured edge of absorption, by our tests."], "values": {"static_permittivity": 72.3, "electronic_permittivity": 5.21, "ionic_permittivity": 67.1, "refractive_index": 2.28, "principal_refractive_indices": [2.228, 2.247, 2.371], "birefringence": 0.144, "reflectance_below_the_gap": 0.153, "electronic_polarisability_Å3_per_formula_unit": 15.8, "static_permittivity_tensor": [[44.0, 0, 0], [0, 24.6, 0], [0, 0, 148]], "electronic_permittivity_tensor": [[5.05, 0, 0], [0, 4.96, 0], [0, 0, 5.62]], "born_charges_e": [{"site": "La", "mean": 4.42, "tensor": [[3.79, -0.34, 0.01], [-0.45, 5.19, -0.02], [-0.01, -0.06, 4.28]]}, {"site": "Ti", "mean": 5.96, "tensor": [[6.02, 0.68, -0.04], [-0.31, 5.02, -0.09], [-0.12, 1.11, 6.83]]}, {"site": "Ta", "mean": 7.05, "tensor": [[7.09, 0.83, 0.02], [-0.18, 6.08, 0.17], [0.07, -1.17, 7.99]]}, {"site": "O1", "mean": -2.82, "tensor": [[-3.36, -0.75, 0.23], [-0.31, -2.89, 0.26], [0.2, 0.13, -2.2]]}, {"site": "O2", "mean": -2.78, "tensor": [[-3.15, -0.88, -0.28], [-0.59, -2.97, -0.3], [-0.26, -0.18, -2.23]]}, {"site": "O3", "mean": -3.07, "tensor": [[-1.78, 0.47, -0.01], [0.56, -1.86, -0.06], [-0.08, 0.04, -5.58]]}, {"site": "O4", "mean": -3.02, "tensor": [[-1.37, -0.4, 0.02], [-0.21, -1.89, 0.11], [0.08, 0.12, -5.78]]}, {"site": "O5", "mean": -2.83, "tensor": [[-3.63, -1.66, -0.5], [-1.54, -3.19, 0.21], [-0.5, 0.26, -1.66]]}, {"site": "O6", "mean": -2.91, "tensor": [[-3.62, -1.84, 0.37], [-1.61, -3.47, -0.3], [0.39, -0.31, -1.65]]}], "infrared_active_frequencies_cm-1": [47, 59, 80, 87, 93, 96, 104, 114, 130, 131, 135, 138, 164, 178, 179, 181, 186, 189, 195, 218, 219, 225, 229, 234, 242, 244, 248, 263, 272, 278, 289, 299, 309, 319, 321, 331, 338, 341, 345, 346, 357, 357, 364, 370, 372, 385, 387, 389, 395, 406, 412, 427, 428, 435, 443, 453, 455, 461, 472, 479, 480, 495, 525, 531, 553, 553, 572, 578, 584, 608, 615, 622, 657, 694, 785, 817, 840, 851], "permittivity_that_each_adds": [0.03, 0.01, 1.77, 2.07, 30.4, 0.12, 0.01, 3.08, 0.21, 0.03, 0.01, 0.42, 2.17, 10.0, 0.14, 3.03, 3.68, 0.1, 0.96, 0.22, 0.04, 0.0, 0.0, 0.28, 1.18, 0.02, 0.05, 0.0, 0.15, 0.35, 0.2, 0.02, 0.29, 0.1, 0.0, 1.19, 0.28, 0.42, 0.01, 0.02, 0.01, 0.0, 0.01, 0.03, 0.03, 1.14, 0.0, 0.01, 0.04, 0.22, 0.29, 0.11, 0.06, 0.03, 0.12, 0.42, 0.13, 0.02, 0.21, 0.01, 0.02, 0.0, 0.02, 0.38, 0.03, 0.07, 0.02, 0.07, 0.14, 0.0, 0.0, 0.22, 0.0, 0.01, 0.05, 0.02, 0.0, 0.0], "other_optical_frequencies_cm-1": [46, 87, 115, 129, 142, 167, 221, 228, 251, 269, 273, 299, 300, 319, 345, 357, 370, 407, 444, 445, 479, 503, 519, 602, 659, 791, 853], "highest_polar_longitudinal_frequency_cm-1": 853}, "measured": ["Measured on LaTiTaO6 (aeschynite, Pnma): static permittivity 24.4 (ceramic, at microwave frequency).", "Measured on LaTiTaO6 (phase not stated): static permittivity 24.4 (ceramic, microwave frequency)."], "structure": {"cell": {"a": 10.974, "b": 5.46, "c": 7.556}, "sites": [["La", "4a", 0.0412, 0.0425, 0], ["Ti", "4a", 0.1424, 0.535, 0.256], ["Ta", "4a", 0.1456, 0.5374, 0.7448], ["O", "4a", 0.025, 0.2751, 0.2842], ["O", "4a", 0.0279, 0.2705, 0.7136], ["O", "4a", 0.1248, 0.6475, 0.4974], ["O", "4a", 0.1439, 0.4601, 0.0003], ["O", "4a", 0.2087, 0.8663, 0.1955], ["O", "4a", 0.2133, 0.8694, 0.8024]], "relaxed_in": "r²SCAN", "starting_structure": "a calculated one from the Materials Project"}, "ground_state": {"method": "r²SCAN", "program": "dft", "energy_above_hull_meV_per_atom": 0, "magnetic_order": "none"}, "notes_on_the_results": {"notes": ["Of the 67.1 that the ions add to the mean permittivity, 30.4 comes from the vibration at 93 cm⁻¹ (kinetic energy 40% Ta, 24% La, 20% O and 15% Ti) and 10.0 from that at 178 cm⁻¹ (50% O and 41% La). The lowest vibration that adds 0.1 or more is at 80 cm⁻¹ (53% La and 39% Ta), and adds 1.77. The polar vibrations' mean frequency, weighted by what each adds and taken over inverse squares, is 115 cm⁻¹.", "The lowest optical vibration's kinetic energy is 65% Ta, 23% Ti and 11% La, and the highest one's 91% O."]}, "run_times": {"this_property": ["r²SCAN DFPT Γ-point phonons, permittivity and Born charges with their ground state (36 atoms, 24 k-points, further k-points of its own for the field's response): 4.5 min on 16 vCPUs (Intel Xeon).", "r²SCAN DFPT Γ-point phonons with their ground state (36 atoms, 90 k-points): 14 min on 16 vCPUs (Intel Xeon).", "Together these used 4.8 vCPU-hours."]}}